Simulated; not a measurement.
{"step": "CH3CH(CH3)OH* → CH3CH(CH2)OH* + H*", "covered_by": "hfac*, 2 in the cell, or 1.3 a nm²", "abbreviations": {"hfac": "hexafluoroacetylacetonate, C5HO2F6"}, "face": "Rh(111)", "about": "Part of a network of reactions for the thermal atomic layer deposition of Rh on itself. The slab was cut from the crystal at rev-vdW-DF2's lattice (a = 3.811 Å), and is 6.6 Å thick, with its lowest 50% of atoms held. In rev-vdW-DF2's tests of this slab with Cl, CO and an adatom, a finer k-mesh than the energies' moved an energy of adsorption by up to 0.01 eV (0.6%), a wider cell (where the site was the same) by 0.04 eV (2.1%), and more held layers by 0.06 eV (3.0%), where the percentages are of those energies' mean size. The clean slab has no moment in rev-vdW-DF2, but r²SCAN+rVV10 has a magnetic state that is 3 meV an atom lower, which isn't used.", "method": "Plane-wave PAW DFT in our DFT code. rev-vdW-DF2 made the structures and vibrations, from starts that learned potentials proposed, and r²SCAN+rVV10, optB88-vdW and RPBE are single points on those structures. optB88-vdW is close kin to rev-vdW-DF2, so their agreement shows little. RPBE has no dispersion, so it binds large fragments too weakly, to the slab and to each other. A star marks what is adsorbed. Energies are electronic, with no zero-point energy unless they say so. PET-MAD ran with D3 dispersion. The slab is Rh100, with its lowest 50 atoms held, in a cell of 1.57 nm² by 25 Å, with a dipole correction. Its k-mesh is 2×2 shifted for structures and 3×3 for energies, which are extrapolated from a Gaussian smearing of 0.2 eV. Each energy had a search for lower electronic states. rev-vdW-DF2's also tested for a magnet, and the other methods have spin only where it found one. In a bond or a structure the slab's atoms are marked (s) and the layer's (l), and z is from the slab's highest atom under the layer alone. Atoms count as bonded within 1.22 times the sum of their covalent radii plus 0.1 Å, and hollows of different stacking aren't told apart. Wavenumbers are with the slab held still, so by the reduced mass the stretch of a bond to one of its atoms is too low, by up to about half where that atom is much the lighter. The layer is held still too, so the stretch of a heavy atom's bond to one of its light atoms can be several times too low. The layer's copies are spectators, and whatever the equation names is added to them. Every structure has that same count, which stay whole on the slab but are arranged anew, and its energy is taken against the layer alone, as its own search arranged it, which needn't be the lowest way. What is added can squeeze the spectators into the rest of a small cell, which can cost more than on a wide face at this coverage. Only a metal atom that is added, bare or in a complex, may bond to spectators, and not if one of its ligands is their like. Any other bond to one counts as another species, and so as another step. Whether such a layer would form, or last at a process's temperature, isn't tested here. Each reactant and product is at its lowest found, in a cell of its own with the whole layer.", "the_layer_alone_in_rev-vdW-DF2": {"copies_by_their_bonds": {"C to 1 Rh (×3); O to 1 Rh; O to 2 Rh": 2}}, "search": "The learned potential PET-MAD began 18 scans and 40 guesses with the bonds half made, tried tops in 64 further arrangements of the spectators, and refined the lowest. DFT tried 3 of its lowest paths, and a lower one may exist. Moves between sites, of the spectators too, are taken to be faster than the step.", "known_errors": ["Against 15 barriers of small molecules on Ru, Rh, Ir and NiAl, derived from measurements (three are those of functionals that match molecular beams, one of them RPBE), the mean absolute error was 0.41 eV (46% of the mean size) in rev-vdW-DF2, 0.50 (55%) in r²SCAN+rVV10, 0.35 (39%) in optB88-vdW and 0.16 (18%) in RPBE. On average rev-vdW-DF2 put the 7 from the gas 0.56 eV (77%) too low, the 5 splittings on the surface 0.29 eV (31%) too low and the 3 recombinations 0.28 eV (22%) too high. In rev-vdW-DF2, 29 differences between them of over 0.2 eV (0.87 on average) were 58% off, and 86% had the right sign. So rev-vdW-DF2 missed our pass mark (0.2 eV and 25%, with differences under 50% off and 85% right in sign). RPBE met it. Trends between faces are barely tested. No measured case had a halogen, a precursor or a large ligand, or was on Mo or a silicide.", "That check is of clean faces. Among spectators only two values were checked, water's binding among O on Ru and CO's barrier to burning among O on Rh (with 0.44 of a layer, against the measured 0.5), and the mean absolute error was 0.18 eV (20% of the mean size) in rev-vdW-DF2, 0.33 (37%) in r²SCAN+rVV10, 0.18 (21%) in optB88-vdW and 0.27 (30%) in RPBE. These are too few for a pass.", "A lower arrangement may exist. A fragment that is no step's reactant has seldom had such a start.", "Of 161 random states and tops on covered faces, a search twice as long from another seed found one lower by over 0.1 eV for 29 (18%), by 1.12 eV at most, and only a higher one for 25. It found one for 1 of the 2 that had none.", "In 14 random cases with no spin in the narrower cells, VASP's r²SCAN+rVV10 gave the saddles' heights over their two ends within 0.008 eV of this program's on average (1.0% of their mean size), and 0.04 eV at worst."], "outcome": "The top is a saddle that was converged on DFT's forces, with a negative curvature along its mode. DFT relaxations from its two sides gave the structures before and after it. Those could stop at 0.05 eV/Å, so either may be a shelf and no true minimum.", "top_above_the_reactants_eV": {"covered": {"rev-vdW-DF2": 0.58, "r²SCAN+rVV10": 0.57, "optB88-vdW": 0.68}, "clean": {"rev-vdW-DF2": 0.68, "r²SCAN+rVV10": 0.63, "RPBE": 0.92}}, "top_above_the_free_molecule_eV": {"covered": {"rev-vdW-DF2": -0.75, "r²SCAN+rVV10": -1.0, "optB88-vdW": -0.79, "RPBE": 0.62, "range": "1.62 eV, 205% of their mean size (0.25 eV without RPBE)", "signs": "differ, but only by RPBE's"}, "clean": {"rev-vdW-DF2": -0.15, "r²SCAN+rVV10": -0.4, "optB88-vdW": -0.11, "RPBE": 0.98}}, "rise_of_the_top_from_the_clean_face_eV": {"rev-vdW-DF2": -0.6, "r²SCAN+rVV10": -0.6, "optB88-vdW": -0.68, "RPBE": -0.36, "range": "0.32 eV, 57% of their mean size (0.08 eV without RPBE)", "signs": "agree"}, "rates": {"about": "By transition-state theory, at kT/h over the highest in free energy of the top and the two sides, with no tunnelling, diffusion or count of equivalent paths. Where two fragments meet, a constant is per site, and is to be multiplied by both coverages. The adsorbate's atoms vibrate harmonically on a rigid slab, with imaginary modes and those under 50 cm⁻¹ raised to that, which understates the entropy of what is loosely bound. They leave out the layer's own vibrations and the entropy of its arrangements. The products apart have no energy here, so no rise to them is counted.", "°C": [200, 300, 400], "forward": {"rev-vdW-DF2_zero_point_change_to_the_top_eV": -0.15, "rev-vdW-DF2_prefactor_over_the_top_at_300_°C_per_s": "3.3e+12", "log10_rate_constant_per_s": {"rev-vdW-DF2": [7.9, 8.7, 9.4], "r²SCAN+rVV10": [8.0, 8.9, 9.4], "optB88-vdW": [6.8, 7.9, 8.6], "RPBE": [5.8, 7.0, 7.9], "range": [2.2, 1.9, 1.5], "range_without_RPBE": [1.2, 1.0, 0.8]}}, "from_the_gas": {"about": "Of an ideal gas that is trapped at every collision, and then either leaves or takes this step, on 15 sites a nm². It assumes a free way to where the path begins, which may be a ready hole in the layer, so the real chance may be orders of magnitude lower.", "collisions_per_site_and_s_at_10_Pa": [10000.0, 9500.0, 8700.0], "log10_chance_per_collision_if_the_way_in_is_free": {"rev-vdW-DF2": [0.0, 0.0, 0.0], "r²SCAN+rVV10": [0.0, 0.0, 0.0], "optB88-vdW": [0.0, 0.0, 0.0], "RPBE": [-10.7, -9.6, -8.8], "range": [10.7, 9.6, 8.8], "range_without_RPBE": [0.0, 0.0, 0.0]}}}, "in_rev-vdW-DF2": {"apart": {"CH3CH(CH3)OH*": "O to 1 Rh", "H*": "H to 3 Rh"}, "along_the_path": {"before": {"eV_against_the_top_on_the_structures_mesh": -0.59, "parting_C7–H9_Å": 1.12, "bonded": "O to 1 Rh"}, "top": {"eV_against_the_top_on_the_structures_mesh": 0.0, "parting_C7–H9_Å": 1.54, "bonded": "C to 1 Rh; H to 1 Rh; O to 1 Rh"}, "after": {"eV_against_the_top_on_the_structures_mesh": -0.44, "parting_C7–H9_Å": 2.4, "bonded": "C to 1 Rh; H to 3 Rh; O to 1 Rh"}}, "at_the_top": {"bonds_to_the_slab_Å": {"C7–Rh(s)": [2.24], "H9–Rh(s)": [1.63], "O11–Rh(s)": [2.14]}, "own_bonds_Å": {"C1–C5": 1.52, "C5–C7": 1.52, "C5–O11": 1.46}, "bader_charge_e": 0.15, "bader_charges_e": {"C1": 0.02, "C5": 0.44, "C7": -0.13, "O11": -1.04}, "work_function_eV": {"the_layer_alone": 5.93, "with_it": 5.39}, "wavenumbers_cm-1": "911i 49 106 137 163 214 239 261 363 445 493 559 714 774 814 904 959 1028 1085 1112 1157 1246 1289 1337 1359 1380 1438 1440 1801 2836 2941 2948 2988 3022 3028 3239", "to_the_nearest_spectators_Å": ["H12–O(l) 1.87", "H10–F(l) 2.78"], "structure_Å": "C1 0.00 0.00 4.12; H2 0.15 1.04 4.44; H3 0.89 -0.59 4.40; H4 -0.87 -0.39 4.66; C5 -0.25 -0.07 2.63; H6 -1.15 0.52 2.36; C7 -0.39 -1.50 2.14; H8 -1.13 -2.03 2.77; H9 -1.56 -1.55 1.13; H10 0.55 -2.06 2.22; O11 0.90 0.52 1.94; H12 1.05 1.47 2.21; Rh(s) -0.48 -1.74 -0.08; Rh(s) 0.85 0.58 -0.20; O(l) 1.80 3.15 1.84; F(l) 3.22 -1.76 2.93"}}, "notes": ["Some of the clean face's values are from a cell of another width."], "doubts": ["The barrier to getting through the layer from the gas has no estimate here, and may be what limits this step."], "run_times": ["a search for a fragment's layers with the learned potential PET-MAD (184 atoms): 4,902 s on 16 vCPUs (AMD EPYC).", "anneals by molecular dynamics, and relaxations with a learned potential, and not DFT (128 atoms): 99 s on one shared H100.", "relaxations with a learned potential, and not DFT (128 atoms): 2 s on one shared H100.", "rev-vdW-DF2 relaxation of a slab in our DFT code, 4 runs (128 atoms): 282 to 428 s each on 16 vCPUs (AMD EPYC).", "rev-vdW-DF2 single point on a slab in our DFT code, with a search for lower electronic states, 4 runs (128 to 140 atoms): 104 to 3,227 s each on 16 vCPUs (AMD EPYC, Intel Xeon).", "a search for a fragment's poses with the learned potential PET-MAD (112 atoms): 1,099 s on 16 vCPUs (AMD EPYC).", "a search for a step's saddles with the learned potential PET-MAD, 2 runs (112 to 140 atoms): 942 to 1,062 s each on 16 vCPUs (Intel Xeon).", "a search for a fragment's poses among spectators with the learned potential PET-MAD (140 atoms): 621 s on 16 vCPUs (Intel Xeon).", "rev-vdW-DF2 search for a saddle and its ends in our DFT code, with the learned potential PET-MAD choosing the steps (140 atoms): 1,619 s on 16 vCPUs (AMD EPYC).", "r²SCAN+rVV10 single point on a slab in our DFT code, with a search for lower electronic states, 2 runs (128 to 140 atoms): 571 to 762 s each on 16 vCPUs (Intel Xeon).", "optB88-vdW single point on a slab in our DFT code, with a search for lower electronic states, 2 runs (128 to 140 atoms): 221 to 548 s each on 16 vCPUs (Intel Xeon).", "RPBE single point on a slab in our DFT code, with a search for lower electronic states, 2 runs (128 to 140 atoms): 91 to 144 s each on 16 vCPUs (AMD EPYC, Intel Xeon).", "rev-vdW-DF2 force constants of an adsorbate by finite differences in our DFT code, 2 runs (140 atoms): 1,321 to 2,505 s each on 16 vCPUs (AMD EPYC, Intel Xeon)."]}